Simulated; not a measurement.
{"formula": "FePd5Au2", "space_group": "I4/mmm", "property": "magnetocrystalline anisotropy and orbital moments", "method": {"name": "r²SCAN with spin–orbit coupling, in the projected form, by second variation, summed by tetrahedra", "program": "dft", "known_error": "On 20 ferromagnetic metals in our tests, given their measured structures and orders, it had the measured easy direction for 16 and the anisotropy constant within a factor of two for 10, but another order can reverse its sign. r²SCAN has no unique form for spins that can tilt. On 60 random magnets with small cells, in the DFT code but with smearing, older PAW data and coarser k-meshes, the spin–orbit part in its multicollinear form, which we trust less, differed from the projected form's by a median of 21%, and had the other sign for 6. In the projected form, second variation came within 10% of self-consistent runs for 56 of the 58 of those that had both."}, "notes": ["With so heavy an element, second variation can be a third off a self-consistent result.", "The anisotropy is for 0 K, and includes the dipolar energy. We haven't tested the orbital moments against measurements.", "An element's sites are numbered as they come in the structure.", "The remaining notes are on the crystal's structure and ground state.", "r²SCAN puts the magnetic metals Cr, Fe and Co too low in energy beside many of their compounds, so one that has been made can seem unstable, most of all where that element is among its competing phases.", "r²SCAN can give a metal moments that are too large, or that the real one lacks, and can choose the wrong order."], "values": {"anisotropy_constant_MJ_per_m3": -0.78, "anisotropy_energy_meV_per_magnetic_atom": -0.6, "easy_plane_at_right_angles_to": "c", "direction_is_clear_of_the_k_point_error": true, "field_that_turns_it_out_of_the_plane_T": 4.8, "spin_magnetisation_T": 0.41, "orbital_moments_μB": {"spins along c": {"Fe": 0.046, "Pd2": 0.025, "Au": 0.022}, "spins along a": {"Fe": 0.079, "Pd2": 0.025, "Au": 0.019}}}, "structure": {"cell": {"a": 5.627, "c": 7.74}, "sites": [["Fe", "2a", 0, 0, 0], ["Pd", "2b", 0, 0, 0.5], ["Pd", "8f", 0.25, 0.25, 0.25], ["Au", "4c", 0, 0.5, 0]], "relaxed_in": "r²SCAN", "starting_structure": "a calculated one from the Alexandria database"}, "ground_state": {"method": "r²SCAN", "program": "dft", "energy_above_hull_meV_per_atom": 48, "magnetic_order": "ferromagnetic"}, "notes_on_the_results": {"notes": ["Spin–orbit coupling is added to the collinear state by second variation. In r²SCAN the spin moments within atomic spheres are Fe 3.58, Pd2 0.19 μB.", "The spins lie in the plane at right angles to c. Along c they cost 0.60 meV per magnetic atom more, so K = −0.78 MJ/m³, to within about 0.05 from the k-points and how they are summed.", "In meV per magnetic atom, the energy along a less that along c is made of −0.62 from spin–orbit coupling in second variation with smearing, +0.02 from removing the smearing and +0.01 from the dipolar fields between the atoms (without a sample's shape). Half the change in each element's spin–orbit energy is Fe −0.44, Pd −0.18, Au −0.04. That splits what two elements cause together equally between them, and would add up to the first part if second order were exact.", "Orbital moments are means over a site's atoms, projected on orthogonalised (Löwdin) atomic orbitals, in second variation, and positive where parallel to the atom's spin.", "As a magnet it has no easy axis, and so no magnetic hardness.", "The dipolar part is summed over the spin density of the run without spin–orbit coupling. It leaves out each atom's field on itself, taking an atom to be all the points that lie nearest to it.", "In its projected form, r²SCAN sees the spin density only along the direction that is being tested, so a tilt of the spins away from that direction has no exchange field.", "The moments in this calculation differ from the ground state's by up to 0.11 μB, so it may be in another electronic state, with another anisotropy.", "By the DFT code's own check, the state without spin–orbit coupling may be unstable. No lower one was sought, and it could have another anisotropy.", "The finest k-mesh has 9,261 points. The directions' energies are summed on it by tetrahedra, which have no smearing but converge more slowly with the k-mesh. The density, the spin and orbital moments and the elements' shares have a Gaussian smearing of 0.1 eV. The PAW data and the cutoff, of 561 eV, are the defaults of the DFT code."]}, "run_times": {"this_property": ["r²SCAN single point (8 atoms, 7×7×7 k-mesh, spin-polarised): 49 s on 4 vCPUs (Intel Xeon).", "NumPy and SciPy, dipolar sum over the spin density: 10 s on 4 vCPUs (Intel Xeon).", "r²SCAN single point with force-theorem magnetic anisotropy, continued from the converged state, 2 runs (8 atoms, 7×7×7 k-mesh, spin-polarised): 6.9 min (14×14×14 k-mesh for the non-self-consistent bands) and 14 min (21×21×21 k-mesh for the non-self-consistent bands) on 4 vCPUs (Intel Xeon).", "Together these used 88 vCPU-minutes."]}}